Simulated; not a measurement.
{"formula": "C9H10NO9Tb", "space_group": "P-1", "property": "electric field gradients and quadrupole couplings", "method": {"name": "r²SCAN+rVV10", "program": "our DFT code", "known_error": "In our tests on 74 crystals, 83 quadrupole couplings of various elements lay typically 10% from the measured ones, and within 25% four times in five, though small ones can be far off."}, "notes": ["The gradients are for atoms at rest. Vzz is the tensor's principal value of largest size. A coupling is the size of eQVzz/h, for the isotope's tabulated quadrupole moment Q (Stone, IAEA, INDC(NDS)-0833, 2021). A site's number counts its element's sites in the structure's order.", "Our tests had no ²H, and no ¹⁴N in a molecule. Where water or a CH₃, NH₃ or NH₄ group turns, a measured coupling is an average, and can be far smaller.", "Any hyperfine field from the 4f moments of Tb is left out.", "The remaining notes are on the crystal's structure and ground state.", "Tb is calculated as trivalent, with its 4f electrons held in the core, so their moment and levels are left out. Its PAW file is pslibrary's, regenerated with an added f projector that was set by agreement with VASP.", "Tb's filled 4f level can really lie above the anions' bands, and narrow the gap greatly.", "The gap in r²SCAN+rVV10 is usually too narrow, unless a real 4f level lies inside it."], "caution": "Some of these results are doubtful; see the notes after them.", "structure": {"cell": {"a": 7.201, "b": 8.434, "c": 10.33, "alpha": 106.21, "beta": 98.79, "gamma": 94.41}, "sites": [["N", "2i", 0.1738, 0.046, 0.4157], ["H", "2i", 0.026, 0.6397, 0.6318], ["H", "2i", 0.0305, 0.7399, 0.2613], ["H", "2i", 0.1024, 0.0448, 0.3215], ["H", "2i", 0.173, 0.6371, 0.3599], ["H", "2i", 0.1625, 0.5001, 0.6095], ["H", "2i", 0.2731, 0.7379, 0.2528], ["H", "2i", 0.3395, 0.3196, 0.7248], ["H", "2i", 0.3391, 0.7897, 0.587], ["H", "2i", 0.3983, 0.3475, 0.2006], ["H", "2i", 0.4148, 0.4526, 0.1021], ["Tb", "2i", 0.2631, 0.7425, 0.9068], ["C", "2i", 0.0315, -0.0013, 0.0743], ["C", "2i", 0.0876, 0.4622, 0.0249], ["C", "2i", 0.1705, 0.7448, 0.3214], ["C", "2i", 0.213, 0.1998, 0.5129], ["C", "2i", 0.2186, 0.9007, 0.4378], ["C", "2i", 0.3048, 0.2018, 0.6451], ["C", "2i", 0.3062, 0.9039, 0.5662], ["C", "2i", 0.3477, 0.0562, 0.6707], ["C", "2i", 0.4367, 0.0586, 0.8132], ["O", "2i", 0.0556, 0.922, 0.8369], ["O", "2i", 0.0645, 0.3602, 0.0896], ["O", "2i", 0.1368, 0.6016, 0.6771], ["O", "2i", 0.165, 0.3265, 0.4804], ["O", "2i", 0.1648, 0.9179, 0.0963], ["O", "2i", 0.242, 0.5123, -0.0037], ["O", "2i", 0.4485, 0.9199, 0.8361], ["O", "2i", 0.5088, 0.5871, 0.8281], ["O", "2i", 0.4938, 0.1974, 0.8998]], "relaxed_in": "r²SCAN+rVV10", "starting_structure": "a measured one from the Crystallography Open Database"}, "values": {"sites": {"N": {"Vzz_1e21_V_per_m2": -4.02, "asymmetry": 0.54, "Vzz_axis": "at 89° to the line to its nearest atom, an H", "isotope": "14N", "quadrupole_coupling_size_MHz": 1.99, "highest_NQR_line_MHz": 1.76}, "H1": {"Vzz_1e21_V_per_m2": 3.26, "asymmetry": 0.14, "isotope": "2H", "quadrupole_coupling_size_MHz": 0.225, "highest_NQR_line_MHz": 0.177}, "H2": {"Vzz_1e21_V_per_m2": 2.78, "asymmetry": 0.05, "isotope": "2H", "quadrupole_coupling_size_MHz": 0.192, "highest_NQR_line_MHz": 0.146}, "H3": {"Vzz_1e21_V_per_m2": 2.94, "asymmetry": 0.16, "isotope": "2H", "quadrupole_coupling_size_MHz": 0.203, "highest_NQR_line_MHz": 0.16}, "H4": {"Vzz_1e21_V_per_m2": 2.81, "asymmetry": 0.04, "isotope": "2H", "quadrupole_coupling_size_MHz": 0.194, "highest_NQR_line_MHz": 0.148}, "H5": {"Vzz_1e21_V_per_m2": 2.94, "asymmetry": 0.16, "isotope": "2H", "quadrupole_coupling_size_MHz": 0.203, "highest_NQR_line_MHz": 0.16}, "H6": {"Vzz_1e21_V_per_m2": 2.72, "asymmetry": 0.05, "isotope": "2H", "quadrupole_coupling_size_MHz": 0.188, "highest_NQR_line_MHz": 0.143}, "H7": {"Vzz_1e21_V_per_m2": 2.83, "asymmetry": 0.06, "isotope": "2H", "quadrupole_coupling_size_MHz": 0.196, "highest_NQR_line_MHz": 0.15}, "H8": {"Vzz_1e21_V_per_m2": 2.91, "asymmetry": 0.08, "isotope": "2H", "quadrupole_coupling_size_MHz": 0.201, "highest_NQR_line_MHz": 0.155}, "H9": {"Vzz_1e21_V_per_m2": 4.26, "asymmetry": 0.1, "isotope": "2H", "quadrupole_coupling_size_MHz": 0.294, "highest_NQR_line_MHz": 0.228}, "H10": {"Vzz_1e21_V_per_m2": 3.13, "asymmetry": 0.16, "isotope": "2H", "quadrupole_coupling_size_MHz": 0.216, "highest_NQR_line_MHz": 0.171}, "Tb": {"Vzz_1e21_V_per_m2": null}, "C1": {"Vzz_1e21_V_per_m2": 3.78, "asymmetry": 0.27}, "C2": {"Vzz_1e21_V_per_m2": 3.71, "asymmetry": 0.31}, "C3": {"Vzz_1e21_V_per_m2": 1.16, "asymmetry": 0.37}, "C4": {"Vzz_1e21_V_per_m2": -2.77, "asymmetry": 0.86}, "C5": {"Vzz_1e21_V_per_m2": -3.33, "asymmetry": 0.65}, "C6": {"Vzz_1e21_V_per_m2": 2.23, "asymmetry": 0.46}, "C7": {"Vzz_1e21_V_per_m2": 1.91, "asymmetry": 0.2}, "C8": {"Vzz_1e21_V_per_m2": 3.54, "asymmetry": 0.32}, "C9": {"Vzz_1e21_V_per_m2": 3.82, "asymmetry": 0.31}, "O1": {"Vzz_1e21_V_per_m2": -11.1, "asymmetry": 0.66, "isotope": "17O", "quadrupole_coupling_size_MHz": 6.85, "highest_NQR_line_MHz": 1.92}, "O2": {"Vzz_1e21_V_per_m2": -12.4, "asymmetry": 0.38, "isotope": "17O", "quadrupole_coupling_size_MHz": 7.69, "highest_NQR_line_MHz": 2.25}, "O3": {"Vzz_1e21_V_per_m2": -13.2, "asymmetry": 0.72, "isotope": "17O", "quadrupole_coupling_size_MHz": 8.17, "highest_NQR_line_MHz": 2.26}, "O4": {"Vzz_1e21_V_per_m2": 12.0, "asymmetry": 0.94, "isotope": "17O", "quadrupole_coupling_size_MHz": 7.41, "highest_NQR_line_MHz": 1.98}, "O5": {"Vzz_1e21_V_per_m2": -12.0, "asymmetry": 0.49, "isotope": "17O", "quadrupole_coupling_size_MHz": 7.41, "highest_NQR_line_MHz": 2.13}, "O6": {"Vzz_1e21_V_per_m2": -11.2, "asymmetry": 0.7, "isotope": "17O", "quadrupole_coupling_size_MHz": 6.92, "highest_NQR_line_MHz": 1.92}, "O7": {"Vzz_1e21_V_per_m2": -13.0, "asymmetry": 0.63, "isotope": "17O", "quadrupole_coupling_size_MHz": 8.07, "highest_NQR_line_MHz": 2.27}, "O8": {"Vzz_1e21_V_per_m2": -14.0, "asymmetry": 0.82, "isotope": "17O", "quadrupole_coupling_size_MHz": 8.67, "highest_NQR_line_MHz": 2.36}, "O9": {"Vzz_1e21_V_per_m2": -13.0, "asymmetry": 0.51, "isotope": "17O", "quadrupole_coupling_size_MHz": 8.03, "highest_NQR_line_MHz": 2.3}}}, "ground_state": {"method": "r²SCAN+rVV10", "program": "our DFT code", "energy_above_hull_meV_per_atom": 116, "magnetic_order_without_4f_moments": "none"}, "notes_on_the_results": {"notes": ["In 10²¹ V/m², Vzz comes out as +4.89 (asymmetry 0.08) at Tb. That isn't given as a value, since the 4f electrons are frozen as a round shell, which leaves out their own gradient.", "By Löwdin's projections, N's p orbital along the axis of Vzz holds 1.48 electrons, and the two across it 1.26 each on average. These counts move charge from anions to cations, so they compare only between sites with like neighbours, and to about 0.03 electron. In our tests such counts followed large changes of a gradient, but not always those of about 10%.", "Where the asymmetry is near 1, Vzz's sign and axis say little.", "The remaining notes are on the crystal's structure and ground state.", "Its volume ends 8% smaller than in the measured structure from which it began. The calculation leaves out thermal and zero-point expansion."]}, "run_times": {"this_property": ["Our DFT code, r²SCAN+rVV10 single point with electric field gradients (60 atoms, 75 k-points): 36 s on 16 vCPUs (AMD EPYC).", "Our DFT code, r²SCAN+rVV10 single point (60 atoms, 75 k-points): 51 s on 16 vCPUs (AMD EPYC).", "Together these used 23 vCPU-minutes."]}}